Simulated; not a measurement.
{"material": "amorphous SiO₂/largely crystalline HfO₂ with an oxide layer of 75% Th and 25% B", "family": "dipole layers between amorphous silica and largely crystalline hafnia", "design": {"dopant": "B", "codopant": "Th", "share": 75}, "added_cations_1e14_per_cm2": {"B": 1.81, "Th": 5.44}, "method": "Learned potentials made this structure. NEP89 quenched the two films, and PET-MAD relaxed them, and then, with every mass set to 25 u, melted the middle of the stack at 5000 K, held it at 3200 K for 4.5 ps, cooled it to 1400 K in 9 ps and then to 100 K, and relaxed it. r²SCAN at 500 eV (PAW, Γ point, dipole correction) then relaxed it for up to 12 steps, towards 0.12 eV/Å. Atoms tagged 0 stayed where the potentials put them, and those tagged 2 moved as one body. The undoped stacks' and crystalline oxides' values were calculated beforehand in the DFT code, with the same PAW files. A threshold shift is the vacuum step of a blank, which is the same stack with a layer of HfO₂, less this stack's.", "check_against_measurements": "This method missed its check: for six elements, differences between mean shifts were 0.32 V off, where 0.25 was allowed and predicting no change gives 0.44. That supports a large change's direction, and not its size. The other quantities are unchecked. No measured shift was compared for B. No measured shift was compared for Th.", "limits": "There is no silicon channel, gate metal or fixed charge, and the layer was put at the interface by hand. The potentials have no explicit long-range electrostatics. PET-MAD's energies favour large dipoles more than r²SCAN's do, so it probably exaggerates differences between layers. The slab's free faces can set its gap. The melt's height is fixed by an assumed volume for each oxide, which the added thickness mostly repeats.", "note": "This is one small glass. Its step scatters from glass to glass by 0.6 to 1.2 V, depending on the layer, so only the mean of many is a prediction. A state's shares are as the DFT code divides it among the atoms, and another division would give other shares.", "zero_of_the_shifts": "The blank only adds HfO₂ to HfO₂, which should shift nothing, yet its vacuum step lies 0.26 ± 0.05 V from that of the stack with no layer, for an unknown cause. So the zero of these shifts is unsure by about that much, and those from the blank were mostly more negative than the measured ones.", "threshold_shift_of_all_cells_V": {"mean": -0.376, "standard_error": 0.064, "cells": 128, "mean_from_the_stack_with_no_layer": -0.111}, "r2SCAN": {"vacuum_step_hafnia_less_silica_eV": -1.445, "slab_gap_eV": 3.299, "highest_filled_state_shares": {"Si": 0.0, "O": 0.93, "Hf": 0.06, "Th": 0.0, "B": 0.0}, "lowest_empty_state_shares": {"Si": 0.0, "O": 0.45, "Hf": 0.52, "Th": 0.03, "B": 0.0}, "threshold_shift_V": -0.063, "largest_force_left_eV_per_angstrom": 0.112, "dopants": {"B": {"effective_coordination_number": 2.92, "oxygen_bond_angstrom": 1.374, "share_of_its_oxygens_on_Si": 0.33, "share_of_its_oxygens_on_Hf": 0.5}, "Th": {"effective_coordination_number": 5.52, "oxygen_bond_angstrom": 2.338, "share_of_its_oxygens_on_Si": 0.3, "share_of_its_oxygens_on_Hf": 0.77}}, "Si_O_Si_bridges": 40, "oxygens_on_one_Si": 16, "O_O_bonds": 0}, "structure_from_the_learned_potentials": {"cell_angstrom": [10.5, 10.5, 30.0], "elements": "Si O O O O O O Si O Si O O Si O Si Si O O O O O O O Si O Si Si Si O Si O O Si O Si O O O Si Si O O O O O O Si Si O O O O O O Si Si O O O O O Si Si O O O O Si O Si O Si O Hf Hf O Hf Hf Hf O O Hf Hf O O Hf Hf O Hf O O O O O O O Hf O Hf Hf O O O Hf O O O O O O Hf O O Hf O O O Hf O O O Hf O O O Hf O Hf O O O O O O O Hf Hf O Hf Hf O O O O O Th O O O Th O O Th O O O B O Th O Th O O O B Th O", "tags": "00010101010100010110011010101001110000010110100111100011001011001011111012222121222122121121212221111221221122111111122222211221112121211221211111111111111111111111111", "positions_angstrom": [[4.192, 7.309, 6.538], [10.113, 2.678, 7.214], [5.676, 0.878, 5.416], [1.015, 3.524, 13.228], [7.445, 2.252, 6.921], [4.559, 7.021, 12.457], [2.158, 2.069, 6.692], [4.605, 8.622, 12.055], [2.629, 6.923, 6.31], [0.851, 8.614, 19.616], [1.363, 6.406, 8.638], [2.484, 5.943, 11.118], [7.486, 5.762, 8.872], [6.693, 7.176, 8.759], [5.198, 10.013, 6.235], [8.532, 0.256, 10.087], [8.448, 8.192, 6.671], [7.768, 5.309, 10.383], [8.878, 7.523, 11.49], [10.499, 6.681, 6.271], [5.989, 3.708, 5.548], [1.258, 1.072, 13.427], [0.835, 8.002, 10.634], [3.377, 1.341, 7.488], [9.331, 2.23, 12.705], [1.363, 6.176, 7.011], [0.418, 2.145, 12.496], [5.959, 2.256, 6.298], [5.811, 9.535, 12.658], [1.162, 3.162, 7.374], [6.44, 9.789, 7.256], [5.725, 7.966, 15.163], [1.189, 6.463, 10.242], [9.716, 10.1, 11.036], [8.837, 1.728, 7.519], [5.156, 6.067, 6.178], [8.263, 9.516, 9.074], [6.666, 4.734, 7.918], [5.213, 7.354, 9.376], [5.414, 6.43, 15.562], [4.788, 8.552, 5.632], [3.297, 2.515, 11.092], [4.861, 5.936, 10.078], [4.737, 2.256, 7.398], [7.287, 0.506, 11.056], [1.644, 3.34, 8.93], [6.424, 5.077, 6.324], [6.524, 0.497, 12.472], [4.547, 4.417, 12.181], [5.538, 1.806, 12.32], [3.769, 2.916, 16.182], [8.926, 6.031, 8.189], [8.643, 1.626, 9.126], [3.774, 10.405, 6.904], [4.285, 2.821, 12.323], [8.919, 5.876, 11.37], [4.245, 7.67, 8.136], [7.83, 5.786, 5.824], [4.926, 8.546, 10.444], [1.404, 4.589, 6.688], [0.105, 8.586, 13.124], [10.134, 8.613, 11.565], [8.938, 6.659, 6.678], [8.978, 0.225, 6.906], [8.766, 5.19, 12.807], [2.813, 1.052, 8.985], [10.452, 5.561, 10.839], [2.142, 2.18, 9.997], [0.845, 1.902, 10.923], [4.076, 5.798, 11.491], [9.357, 7.058, 15.307], [8.029, 9.513, 7.464], [5.87, 2.902, 14.981], [9.539, 1.571, 24.157], [4.291, 9.404, 23.056], [0.792, 7.965, 24.581], [6.04, 1.569, 24.158], [8.306, 5.735, 16.759], [9.539, 6.82, 24.156], [4.105, 5.593, 15.027], [2.541, 8.288, 22.764], [7.789, 9.407, 23.06], [2.54, 6.817, 24.153], [2.136, 6.965, 14.636], [0.787, 5.524, 24.523], [0.79, 4.154, 23.055], [9.314, 5.665, 20.379], [7.785, 5.527, 24.53], [2.735, 0.282, 17.654], [4.693, 0.012, 18.154], [7.791, 2.719, 24.584], [2.351, 0.73, 15.669], [6.04, 3.04, 22.768], [7.861, 9.551, 20.921], [7.791, 7.968, 24.584], [4.289, 7.965, 24.582], [7.788, 4.157, 23.058], [0.739, 4.654, 20.794], [9.45, 0.714, 20.526], [8.193, 8.566, 19.104], [8.132, 2.261, 16.995], [2.54, 3.037, 22.763], [4.288, 2.716, 24.582], [1.729, 2.554, 15.011], [7.785, 0.278, 24.532], [9.528, 0.318, 22.573], [7.446, 0.591, 13.798], [7.688, 6.926, 20.41], [0.792, 2.716, 24.581], [2.536, 0.313, 22.571], [5.734, 7.461, 20.734], [6.753, 5.561, 15.401], [4.971, 6.619, 17.162], [2.503, 5.764, 20.472], [10.312, 2.205, 15.449], [3.065, 1.506, 19.431], [8.032, 4.208, 20.812], [0.79, 9.404, 23.056], [9.539, 8.292, 22.768], [6.035, 0.316, 22.572], [0.787, 0.274, 24.525], [4.29, 4.154, 23.055], [2.537, 5.563, 22.571], [6.808, 9.92, 16.591], [9.751, 2.307, 19.069], [6.04, 6.817, 24.157], [6.034, 5.566, 22.57], [7.817, 3.19, 18.962], [1.994, 7.494, 19.908], [10.032, 7.604, 19.404], [4.29, 0.274, 24.528], [4.503, 5.951, 20.266], [6.041, 8.29, 22.769], [1.402, 9.522, 18.399], [9.528, 5.567, 22.571], [9.814, 1.179, 17.173], [1.372, 2.664, 19.524], [9.54, 3.041, 22.768], [2.54, 1.568, 24.155], [5.257, 8.796, 17.109], [4.29, 5.523, 24.526], [6.846, 4.679, 17.868], [4.564, 9.152, 20.992], [7.94, 7.626, 17.321], [7.558, 1.526, 20.193], [8.151, 2.806, 14.553], [9.227, 4.97, 18.513], [9.326, 4.541, 15.473], [3.388, 9.125, 16.419], [4.668, 4.311, 17.895], [0.653, 1.721, 21.018], [6.083, 8.472, 19.042], [0.084, 5.766, 14.057], [1.894, 4.746, 15.346], [1.257, 1.841, 17.632], [9.258, 10.241, 18.701], [2.742, 5.801, 15.039], [3.255, 9.28, 12.634], [1.94, 9.422, 14.389], [5.65, 2.835, 19.171], [8.065, 9.013, 15.127], [2.664, 4.351, 19.063], [3.704, 2.655, 13.878], [9.792, 10.083, 15.897], [4.553, 2.825, 15.047], [5.362, 0.721, 20.147], [0.478, 9.539, 20.882]]}, "structure_after_r2SCAN": {"cell_angstrom": [10.5, 10.5, 30.0], "elements": "Si O O O O O O Si O Si O O Si O Si Si O O O O O O O Si O Si Si Si O Si O O Si O Si O O O Si Si O O O O O O Si Si O O O O O O Si Si O O O O O Si Si O O O O Si O Si O Si O Hf Hf O Hf Hf Hf O O Hf Hf O O Hf Hf O Hf O O O O O O O Hf O Hf Hf O O O Hf O O O O O O Hf O O Hf O O O Hf O O O Hf O O O Hf O Hf O O O O O O O Hf Hf O Hf Hf O O O O O Th O O O Th O O Th O O O B O Th O Th O O O B Th O", "tags": "00010101010100010110011010101001110000010110100111100011001011001011111012222121222122121121212221111221221122111111122222211221112121211221211111111111111111111111111", "positions_angstrom": [[4.192, 7.309, 6.538], [10.113, 2.678, 7.214], [5.676, 0.878, 5.416], [1.024, 3.552, 13.109], [7.445, 2.252, 6.921], [4.568, 7.092, 12.441], [2.158, 2.069, 6.692], [4.531, 8.694, 12.01], [2.629, 6.923, 6.31], [0.868, 8.82, 19.329], [1.363, 6.406, 8.638], [2.467, 6.024, 11.132], [7.486, 5.762, 8.872], [6.693, 7.176, 8.759], [5.198, 10.013, 6.235], [8.496, 0.274, 10.071], [8.448, 8.192, 6.671], [7.756, 5.269, 10.367], [8.811, 7.554, 11.354], [10.499, 6.681, 6.271], [5.989, 3.708, 5.548], [1.21, 1.088, 13.335], [0.796, 8.051, 10.567], [3.377, 1.341, 7.488], [9.302, 2.291, 12.546], [1.363, 6.176, 7.011], [0.391, 2.168, 12.413], [5.959, 2.256, 6.298], [5.681, 9.674, 12.613], [1.162, 3.162, 7.374], [6.44, 9.789, 7.256], [5.787, 8.127, 14.95], [1.177, 6.508, 10.233], [9.671, 10.139, 11.031], [8.837, 1.728, 7.519], [5.156, 6.067, 6.178], [8.263, 9.516, 9.074], [6.666, 4.734, 7.918], [5.213, 7.354, 9.376], [5.509, 6.586, 15.357], [4.788, 8.552, 5.632], [3.3, 2.568, 11.058], [4.84, 5.944, 10.073], [4.737, 2.256, 7.398], [7.22, 0.513, 10.991], [1.644, 3.34, 8.93], [6.424, 5.077, 6.324], [6.484, 0.571, 12.414], [4.515, 4.491, 12.193], [5.577, 1.934, 12.262], [3.785, 2.941, 16.128], [8.926, 6.031, 8.189], [8.643, 1.626, 9.126], [3.774, 10.405, 6.904], [4.281, 2.892, 12.283], [8.881, 5.906, 11.334], [4.245, 7.67, 8.136], [7.83, 5.786, 5.824], [4.921, 8.568, 10.415], [1.404, 4.589, 6.688], [-0.001, 8.578, 13.045], [10.071, 8.631, 11.48], [8.938, 6.659, 6.678], [8.978, 0.225, 6.906], [8.73, 5.257, 12.781], [2.813, 1.052, 8.985], [10.45, 5.614, 10.873], [2.149, 2.182, 9.982], [0.844, 1.869, 10.862], [4.066, 5.867, 11.493], [9.523, 7.123, 15.17], [8.029, 9.513, 7.464], [5.85, 3.025, 14.905], [9.557, 1.795, 23.874], [4.309, 9.629, 22.773], [0.81, 8.19, 24.298], [6.058, 1.794, 23.875], [8.405, 5.85, 16.524], [9.557, 7.045, 23.873], [4.187, 5.679, 14.946], [2.559, 8.512, 22.481], [7.807, 9.632, 22.776], [2.558, 7.041, 23.87], [2.192, 7.009, 14.531], [0.805, 5.749, 24.24], [0.808, 4.378, 22.772], [9.338, 5.871, 20.112], [7.803, 5.751, 24.247], [2.842, 0.472, 17.421], [4.811, 0.246, 17.86], [7.809, 2.944, 24.3], [2.46, 0.804, 15.451], [6.058, 3.264, 22.485], [7.859, 9.734, 20.646], [7.809, 8.193, 24.301], [4.307, 8.19, 24.299], [7.807, 4.381, 22.774], [0.76, 4.875, 20.533], [9.52, 0.905, 20.257], [8.196, 8.753, 18.809], [8.168, 2.322, 16.792], [2.558, 3.262, 22.48], [4.306, 2.94, 24.299], [1.718, 2.61, 14.94], [7.803, 0.502, 24.249], [9.546, 0.542, 22.289], [7.45, 0.661, 13.705], [7.71, 7.119, 20.132], [0.81, 2.94, 24.298], [2.554, 0.537, 22.288], [5.768, 7.651, 20.48], [6.858, 5.748, 15.133], [5.11, 6.785, 16.964], [2.513, 5.975, 20.184], [10.27, 2.232, 15.205], [3.107, 1.7, 19.175], [8.062, 4.414, 20.546], [0.809, 9.628, 22.772], [9.557, 8.516, 22.485], [6.053, 0.541, 22.289], [0.805, 0.499, 24.242], [4.308, 4.379, 22.772], [2.555, 5.787, 22.287], [7.016, 9.994, 16.457], [9.841, 2.454, 18.77], [6.058, 7.042, 23.874], [6.052, 5.79, 22.287], [7.889, 3.348, 18.7], [2.023, 7.706, 19.598], [10.052, 7.807, 19.142], [4.308, 0.499, 24.244], [4.512, 6.163, 20.014], [6.059, 8.515, 22.485], [1.404, 9.78, 18.141], [9.546, 5.791, 22.288], [9.874, 1.271, 16.939], [1.425, 2.861, 19.226], [9.558, 3.266, 22.485], [2.558, 1.792, 23.872], [5.342, 8.971, 16.874], [4.308, 5.748, 24.243], [6.924, 4.768, 17.552], [4.59, 9.356, 20.716], [8.014, 7.728, 17.084], [7.647, 1.721, 19.956], [8.125, 2.923, 14.388], [9.298, 5.107, 18.28], [9.425, 4.596, 15.314], [3.424, 9.224, 16.307], [4.737, 4.491, 17.664], [0.703, 1.957, 20.75], [6.099, 8.634, 18.785], [0.185, 5.772, 13.883], [1.987, 4.786, 15.216], [1.329, 2.067, 17.278], [9.303, 10.394, 18.462], [2.816, 5.859, 14.928], [3.132, 9.281, 12.526], [1.826, 9.479, 14.332], [5.724, 3.034, 18.964], [8.226, 9.049, 14.952], [2.696, 4.542, 18.805], [3.693, 2.679, 13.819], [10.009, 10.097, 15.686], [4.542, 2.872, 14.978], [5.438, 0.929, 19.875], [0.515, 9.733, 20.614]]}, "run_times": ["melt and quench of 2 cells with the learned potential PET-MAD, 64 runs (167 atoms): 2,367 to 5,486 s each on 4 vCPUs (AMD EPYC, Intel Xeon).", "r²SCAN relaxation, 128 runs (167 atoms): 151 to 1,305 s each on 16 vCPUs (AMD EPYC, Intel Xeon).", "HSE06 single point, 4 runs (167 atoms): 779 to 1,494 s each on 16 vCPUs (AMD EPYC, Intel Xeon)."]}